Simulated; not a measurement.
{"step": "N2* → 2 N*", "covered_by": "NH*, 14 in the cell, or 12.5 a nm²", "face": "Mo(110)", "about": "Part of a network of reactions for the thermal atomic layer deposition of Mo on itself. The slab was cut from the crystal at rev-vdW-DF2's lattice (a = 3.149 Å), and is 6.7 Å thick, with its lowest 50% of atoms held. In rev-vdW-DF2's tests of this slab with Cl, CO and an adatom, a finer k-mesh than the energies' moved an energy of adsorption by up to 0.03 eV (1.5%), a wider cell (where the site was the same) by 0.02 eV (0.8%), and more held layers by 0.02 eV (0.9%), where the percentages are of those energies' mean size. ", "method": "Plane-wave PAW DFT in our DFT code. rev-vdW-DF2 made the structures and vibrations, from starts that learned potentials proposed, and r²SCAN+rVV10, optB88-vdW and RPBE are single points on those structures. optB88-vdW is close kin to rev-vdW-DF2, so their agreement shows little. RPBE has no dispersion, so it binds large fragments too weakly, to the slab and to each other. A star marks what is adsorbed. Energies are electronic, with no zero-point energy unless they say so. PET-MAD ran with D3 dispersion. The slab is Mo64, with its lowest 32 atoms held, in a cell of 1.12 nm² by 22.5 Å, with a dipole correction. Its k-mesh is 2×2 shifted for structures and 3×3 for energies, which are extrapolated from a Gaussian smearing of 0.2 eV. Each energy had a search for lower electronic states. rev-vdW-DF2's also tested for a magnet, and the other methods have spin only where it found one. In a bond or a structure the slab's atoms are marked (s) and the layer's (l), and z is from the slab's highest atom under the layer alone. Atoms count as bonded within 1.22 times the sum of their covalent radii plus 0.1 Å, and hollows of different stacking aren't told apart. Wavenumbers are with the slab held still, so by the reduced mass the stretch of a bond to one of its atoms is too low, by up to about half where that atom is much the lighter. The layer is held still too, so the stretch of a heavy atom's bond to one of its light atoms can be several times too low. The layer's copies are spectators, and whatever the equation names is added to them. Every structure has that same count, which stay whole on the slab but are arranged anew, and its energy is taken against the layer alone, as its own search arranged it, which needn't be the lowest way. What is added can squeeze the spectators into the rest of a small cell, which can cost more than on a wide face at this coverage. Only a metal atom that is added, bare or in a complex, may bond to spectators, and not if one of its ligands is their like. Any other bond to one counts as another species, and so as another step. Whether such a layer would form, or last at a process's temperature, isn't tested here. Each reactant and product is at its lowest found, in a cell of its own with the whole layer.", "the_layer_alone_in_rev-vdW-DF2": {"copies_by_their_bonds": {"N to 3 Mo": 10, "N to 4 Mo": 4}}, "search": "The learned potential PET-MAD began 18 scans and 40 guesses with the bonds half made, tried tops in 112 further arrangements of the spectators, and refined the lowest. DFT tried 2 of its lowest paths, and a lower one may exist. Moves between sites, of the spectators too, are taken to be faster than the step.", "known_errors": ["Against 15 barriers of small molecules on Ru, Rh, Ir and NiAl, derived from measurements (three are those of functionals that match molecular beams, one of them RPBE), the mean absolute error was 0.41 eV (46% of the mean size) in rev-vdW-DF2, 0.50 (55%) in r²SCAN+rVV10, 0.35 (39%) in optB88-vdW and 0.16 (18%) in RPBE. On average rev-vdW-DF2 put the 7 from the gas 0.56 eV (77%) too low, the 5 splittings on the surface 0.29 eV (31%) too low and the 3 recombinations 0.28 eV (22%) too high. In rev-vdW-DF2, 29 differences between them of over 0.2 eV (0.87 on average) were 58% off, and 86% had the right sign. So rev-vdW-DF2 missed our pass mark (0.2 eV and 25%, with differences under 50% off and 85% right in sign). RPBE met it. Trends between faces are barely tested. No measured case had a halogen, a precursor or a large ligand, or was on Mo or a silicide.", "That check is of clean faces. Among spectators only two values were checked, water's binding among O on Ru and CO's barrier to burning among O on Rh (with 0.44 of a layer, against the measured 0.5), and the mean absolute error was 0.18 eV (20% of the mean size) in rev-vdW-DF2, 0.33 (37%) in r²SCAN+rVV10, 0.18 (21%) in optB88-vdW and 0.27 (30%) in RPBE. These are too few for a pass.", "A lower arrangement may exist. A fragment that is no step's reactant has seldom had such a start.", "Of 161 random states and tops on covered faces, a search twice as long from another seed found one lower by over 0.1 eV for 29 (18%), by 1.12 eV at most, and only a higher one for 25. It found one for 1 of the 2 that had none.", "In 14 random cases with no spin in the narrower cells, VASP's r²SCAN+rVV10 gave the saddles' heights over their two ends within 0.008 eV of this program's on average (1.0% of their mean size), and 0.04 eV at worst."], "outcome": "The top is a saddle that was converged on DFT's forces, with a negative curvature along its mode. DFT relaxations from its two sides gave the structures before and after it. Those could stop at 0.05 eV/Å, so either may be a shelf and no true minimum.", "top_above_the_reactants_eV": {"covered": {"rev-vdW-DF2": 1.1, "r²SCAN+rVV10": 1.09, "optB88-vdW": 1.24, "RPBE": 1.62, "range": "0.53 eV, 42% of their mean size (0.15 eV without RPBE)"}, "clean": {"rev-vdW-DF2": 0.62, "r²SCAN+rVV10": 0.69, "optB88-vdW": 0.56, "RPBE": 0.59}}, "top_above_the_free_molecule_eV": {"covered": {"rev-vdW-DF2": 0.51, "r²SCAN+rVV10": 0.46, "optB88-vdW": 0.65, "RPBE": 1.63, "range": "1.17 eV, 144% of their mean size (0.19 eV without RPBE)", "signs": "agree"}, "clean": {"rev-vdW-DF2": -0.99, "r²SCAN+rVV10": -1.11, "optB88-vdW": -0.94, "RPBE": -0.19}}, "top_above_the_products_eV": {"covered": {"rev-vdW-DF2": 2.94, "r²SCAN+rVV10": 3.09, "optB88-vdW": 2.93, "RPBE": 2.75, "range": "0.34 eV, 12% of their mean size (0.16 eV without RPBE)"}, "clean": {"rev-vdW-DF2": 2.59, "r²SCAN+rVV10": 2.78, "optB88-vdW": 2.63, "RPBE": 2.6}}, "reaction_energy_eV": {"covered": {"rev-vdW-DF2": -1.85, "r²SCAN+rVV10": -2.0, "optB88-vdW": -1.69, "RPBE": -1.12, "range": "0.88 eV, 53% of their mean size (0.31 eV without RPBE)", "signs": "agree"}, "clean": {"rev-vdW-DF2": -1.97, "r²SCAN+rVV10": -2.1, "optB88-vdW": -2.07, "RPBE": -2.01}}, "rise_of_the_top_from_the_clean_face_eV": {"rev-vdW-DF2": 1.5, "r²SCAN+rVV10": 1.57, "optB88-vdW": 1.59, "RPBE": 1.82, "range": "0.32 eV, 20% of their mean size (0.09 eV without RPBE)", "signs": "agree"}, "rates": {"about": "By transition-state theory, at kT/h over the highest in free energy of the top and the two sides, with no tunnelling, diffusion or count of equivalent paths. Where two fragments meet, a constant is per site, and is to be multiplied by both coverages. The adsorbate's atoms vibrate harmonically on a rigid slab, with imaginary modes and those under 50 cm⁻¹ raised to that, which understates the entropy of what is loosely bound. They leave out the layer's own vibrations and the entropy of its arrangements.", "°C": [200, 300, 400], "forward": {"rev-vdW-DF2_zero_point_change_to_the_top_eV": -0.06, "rev-vdW-DF2_prefactor_over_the_top_at_300_°C_per_s": "9.4e+11", "log10_rate_constant_per_s": {"rev-vdW-DF2": [0.9, 2.9, 4.2], "r²SCAN+rVV10": [1.0, 2.9, 4.3], "optB88-vdW": [-0.6, 1.6, 3.2], "RPBE": [-4.7, -1.8, 0.3], "range": [5.7, 4.7, 4.0], "range_without_RPBE": [1.6, 1.3, 1.1]}}, "backward": {"rev-vdW-DF2_zero_point_change_to_the_top_eV": -0.07, "rev-vdW-DF2_prefactor_over_the_top_at_300_°C_per_s": "1.4e+13", "log10_rate_constant_per_s": {"rev-vdW-DF2": [-17.6, -12.2, -8.3], "r²SCAN+rVV10": [-19.1, -13.4, -9.4], "optB88-vdW": [-17.4, -12.0, -8.2], "RPBE": [-15.5, -10.4, -6.9], "range": [3.6, 3.0, 2.5], "range_without_RPBE": [1.7, 1.4, 1.2]}}, "from_the_gas": {"about": "Of an ideal gas that is trapped at every collision, and then either leaves or takes this step, on 15 sites a nm². It assumes a free way to where the path begins, which may be a ready hole in the layer, so the real chance may be orders of magnitude lower.", "collisions_per_site_and_s_at_10_Pa": [15000.0, 14000.0, 13000.0], "log10_chance_per_collision_if_the_way_in_is_free": {"rev-vdW-DF2": [-9.1, -8.1, -7.4], "r²SCAN+rVV10": [-8.5, -7.6, -7.0], "optB88-vdW": [-10.6, -9.3, -8.4], "RPBE": [-21.0, -17.9, -15.7], "range": [12.5, 10.3, 8.7], "range_without_RPBE": [2.1, 1.7, 1.4]}}}, "in_rev-vdW-DF2": {"apart": {"N2*": "N to 1 Mo", "N*": "N to 5 Mo"}, "along_the_path": {"before": {"eV_against_the_top_on_the_structures_mesh": -1.05, "parting_N1–N2_Å": 1.31, "bonded": "N to 2 Mo; N to 4 Mo"}, "top": {"eV_against_the_top_on_the_structures_mesh": 0.0, "parting_N1–N2_Å": 1.77, "bonded": "N to 2 Mo; N to 4 Mo"}, "after": {"eV_against_the_top_on_the_structures_mesh": -2.42, "parting_N1–N2_Å": 2.63, "bonded": "N to 3 Mo; N to 5 Mo"}}, "at_the_top": {"bonds_to_the_slab_Å": {"N1–Mo(s)": [2.03, 2.08], "N2–Mo(s)": [2.0, 2.0, 2.1, 2.11]}, "own_bonds_Å": {"N1–N2": 1.77}, "bader_charge_e": -1.87, "bader_charges_e": {"N1": -0.8, "N2": -1.06}, "work_function_eV": {"the_layer_alone": 2.8, "with_it": 2.98}, "wavenumbers_cm-1": "583i 204 424 504 520 687", "to_the_nearest_spectators_Å": ["N2–N(l) 2.78", "N2–N(l) 2.79", "N1–N(l) 2.80"], "structure_Å": "N1 0.00 0.00 1.24; N2 -1.42 -0.46 0.30; Mo(s) 0.26 -1.45 -0.16; Mo(s) -0.70 1.35 -0.18; Mo(s) -2.35 -2.25 -0.32; Mo(s) -3.25 0.36 -0.34; N(l) -0.79 -3.12 0.80; N(l) -2.59 2.03 0.78; N(l) 1.65 -2.26 1.08"}}, "run_times": ["a search for a fragment's layers with the learned potential PET-MAD (100 atoms): 1,037 s on 16 vCPUs (AMD EPYC).", "anneals by molecular dynamics, and relaxations with a learned potential, and not DFT (92 atoms): 89 s on one shared H100.", "relaxations with a learned potential, and not DFT (92 atoms): 1 s on one shared H100.", "rev-vdW-DF2 relaxation of a slab in our DFT code, 5 runs (92 atoms): 44 to 105 s each on 16 vCPUs (AMD EPYC).", "rev-vdW-DF2 single point on a slab in our DFT code, with a search for lower electronic states, 3 runs (92 to 94 atoms): 23 to 411 s each on 16 vCPUs (AMD EPYC).", "a search for a fragment's poses with the learned potential PET-MAD (66 atoms): 85 s on 16 vCPUs (AMD EPYC).", "a search for a step's saddles with the learned potential PET-MAD, 2 runs (66 to 94 atoms): 155 to 1,191 s each on 16 vCPUs (AMD EPYC).", "a search for a fragment's poses among spectators with the learned potential PET-MAD (94 atoms): 236 s on 16 vCPUs (AMD EPYC).", "rev-vdW-DF2 search for a saddle and its ends in our DFT code, with the learned potential PET-MAD choosing the steps (94 atoms): 653 s on 16 vCPUs (AMD EPYC).", "r²SCAN+rVV10 single point on a slab in our DFT code, with a search for lower electronic states, 2 runs (92 to 94 atoms): 138 to 234 s each on 16 vCPUs (AMD EPYC).", "optB88-vdW single point on a slab in our DFT code, with a search for lower electronic states, 2 runs (92 to 94 atoms): 47 to 67 s each on 16 vCPUs (AMD EPYC).", "RPBE single point on a slab in our DFT code, with a search for lower electronic states, 2 runs (92 to 94 atoms): 36 to 62 s each on 16 vCPUs (AMD EPYC).", "rev-vdW-DF2 force constants of an adsorbate by finite differences in our DFT code (94 atoms): 212 s on 16 vCPUs (AMD EPYC)."]}